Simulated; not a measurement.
{"fragment": "Ru(C2H4)F4", "formula": "RuC2H4F4", "face": "RuAl(110)", "about": "Part of a network of reactions for the thermal atomic layer deposition of RuAl on itself. The slab was cut from the crystal at rev-vdW-DF2's lattice (a = 2.993 Å), and is 6.3 Å thick, with its lowest 50% of atoms held and Al and Ru outermost. In rev-vdW-DF2 its surface energy is 42% above that of the lowest face that was tried, (100), at chemical potentials midway between those of the film's equilibria with its two neighbouring solids. In rev-vdW-DF2's tests of this slab with Cl, CO and an adatom, a finer k-mesh than the energies' moved an energy of adsorption by up to 0.007 eV (0.4%), a wider cell (where the site was the same) by 0.01 eV (0.6%), and more held layers by 0.05 eV (2.7%), where the percentages are of those energies' mean size. The clean slab has no moment in rev-vdW-DF2, but r²SCAN+rVV10 has a magnetic state that is 1 meV an atom lower, which isn't used.", "method": "Plane-wave PAW DFT. rev-vdW-DF2 made the structures and vibrations, from starts that learned potentials proposed, and r²SCAN+rVV10, optB88-vdW and RPBE are single points on those structures. optB88-vdW is close kin to rev-vdW-DF2, so their agreement shows little, and RPBE has no dispersion, so it binds large fragments too weakly. A star marks what is adsorbed. Each fragment is alone in its cell on a clean face, where a film that grows is crowded and rough. Energies are electronic, with no zero-point energy unless they say so. The slab is Al32Ru32, with its lowest 32 atoms held, in a cell of 1.01 nm² by 25 Å, with a dipole correction. Its k-mesh is 2×2 shifted for structures and 3×3 for energies, which are extrapolated from a Gaussian smearing of 0.2 eV. Each energy had a search for lower electronic states. rev-vdW-DF2's also tested for a magnet, and the other methods have spin only where it found one. Free molecules and solids were relaxed in rev-vdW-DF2 too, in cells and meshes of their own, and each method has one cutoff for them and the slab. Atoms count as bonded within 1.22 times the sum of their covalent radii plus 0.1 Å, and hollows of different stacking aren't told apart. Wavenumbers are with the slab held still, so by the reduced mass the stretch of a bond to one of its atoms is too low, by up to about half where that atom is much the lighter.", "search": "The learned potential PET-MAD relaxed 112 starts, which were made by docking it at random sites. It then tried 96 changes to the lowest. Another learned potential relaxed 144 more starts. DFT relaxed 5 of the proposed structures.", "known_errors": ["Against 9 binding energies of H, O and small molecules on Ru, Rh and Ir, derived from measurements, the mean absolute error was 0.33 eV (29% of the mean size) in rev-vdW-DF2, 0.49 (43%) in r²SCAN+rVV10, 0.33 (29%) in optB88-vdW and 0.29 (25%) in RPBE. In rev-vdW-DF2, all of them were too strong. RPBE's error is mostly that of NH₃ and two alkanes, which it binds too weakly or not at all. In rev-vdW-DF2, 7 differences between them of over 0.2 eV (0.61 on average) were 25% off, and 100% had the right sign. So rev-vdW-DF2 missed our pass mark (0.2 eV and 25%, with differences under 50% off and 85% right in sign). Trends between faces are barely tested. No measured case had a halogen, a precursor or a large ligand, or was on Mo or a compound.", "In all 26 whole reactions that were checked against tabulated enthalpies (of metal halides, carbonyls and RuO₄), all four methods put the way from the gaseous precursor to the film too far uphill, by a mean 1.6 to 1.9 eV a molecule (47% to 57% of the mean size). Their spread doesn't show this error, and how it's shared among the steps is unknown.", "A random 75 early fragments were searched again, about three times as hard and from another seed. In rev-vdW-DF2 that found a state over 0.1 eV lower (3% of a mean formation energy) in 6 of them, by at most 0.8 eV. The larger ones among them had had about 50 to 65 starts on PET-MAD, where later ones have 112."], "first_starts_that_became_something_else_on_PET-MAD": {"Ru(C2H4)F3* + F*": 33, "Ru(CH2CH)F3* + F* + H*": 5, "Ru(CH2CH)F4* + H*": 2, "Ru(C2H4)* + 4 F*": 1, "others": 3}, "formation_energy_eV": {"reaction": "Ru(solid) + 2 CH4(g) + 4 HF(g) → Ru(C2H4)F4* + 4 H2(g)", "rev-vdW-DF2": 0.37, "r²SCAN+rVV10": 0.05, "optB88-vdW": -0.28, "RPBE": 2.07, "range": "2.35 eV, 339% of their mean size (0.65 eV without RPBE)", "signs": "differ"}, "in_rev-vdW-DF2": {"bonded": "Ru to 1 Ru; F to 1 Al (×4)", "bonds_to_the_slab_Å": {"Ru1–Ru(s)": [2.46], "F8–Al(s)": [1.82], "F9–Al(s)": [1.82], "F10–Al(s)": [1.82], "F11–Al(s)": [1.82]}, "own_bonds_Å": {"Ru1–C2": 2.27, "Ru1–C5": 2.27, "C2–C5": 1.38, "Ru1–F8": 2.13, "Ru1–F9": 2.14, "Ru1–F10": 2.13, "Ru1–F11": 2.14}, "bader_charge_e": -2.22, "bader_charges_e": {"Ru1": 1.05, "C2": -0.1, "C5": -0.1, "F8": -0.82, "F9": -0.82, "F10": -0.82, "F11": -0.82}, "work_function_eV": {"clean": 4.91, "with_it": 4.95}, "d_band_centre_of_the_bonded_atoms_when_clean_eV": -0.83, "largest_move_of_a_slab_atom_Å": 0.33, "poses_and_their_eV_above_it_on_the_structures_mesh": [["Ru to 1 Ru; F to 1 Al (×4)", 0.0], ["Ru to 2 Al and 2 Ru; F to 1 Ru (×2); F to 1 Al (×2)", 0.14]], "structure_Å": "Ru1 0.00 0.00 2.09; C2 0.38 0.57 4.25; H3 1.47 0.52 4.37; H4 -0.07 1.56 4.37; C5 -0.39 -0.57 4.25; H6 -1.47 -0.52 4.37; H7 0.06 -1.56 4.37; F8 -2.12 -0.20 2.00; F9 0.51 -2.07 2.00; F10 2.12 0.20 2.00; F11 -0.51 2.07 1.99; Ru(s) 0.00 0.00 -0.37; Al(s) -2.66 -0.02 0.27; Al(s) 0.86 -2.51 0.26; Al(s) 2.65 0.02 0.27; Al(s) -0.86 2.51 0.26"}, "doubts": ["Some of these results are doubtful; see the notes after them."], "notes_on_the_results": {"doubts": ["In DFT 2 of its 5 starts didn't stay whole, and the lowest of those became Ru(C2H4)F3* + F*, so this minimum may be a high and short-lived one, whose energy is no guide to how strongly the face binds it."]}, "run_times": ["a search for a fragment's poses with the learned potential PET-MAD (75 atoms): 533 s on 16 vCPUs (Intel Xeon).", "relaxations with a learned potential, and not DFT (75 atoms): 25 s on one shared H100.", "rev-vdW-DF2 relaxation of a slab, 6 runs (64 to 75 atoms): 22 to 510 s each on 16 vCPUs (AMD EPYC, Intel Xeon).", "rev-vdW-DF2 single point on a slab, with a search for lower electronic states, 3 runs (64 to 75 atoms): 15 to 615 s each on 16 vCPUs (AMD EPYC, Intel Xeon).", "r²SCAN+rVV10 single point on a slab, with a search for lower electronic states, 2 runs (64 to 75 atoms): 202 to 357 s each on 16 vCPUs (Intel Xeon).", "optB88-vdW single point on a slab, with a search for lower electronic states, 2 runs (64 to 75 atoms): 29 to 41 s each on 16 vCPUs (AMD EPYC).", "RPBE single point on a slab, with a search for lower electronic states, 2 runs (64 to 75 atoms): 24 to 59 s each on 16 vCPUs (AMD EPYC, Intel Xeon).", "rev-vdW-DF2 force constants of an adsorbate by finite differences in the DFT code, 2 runs (75 atoms): 238 to 1,581 s each on 16 vCPUs (AMD EPYC, Intel Xeon)."]}